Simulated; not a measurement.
{"formula": "Cu14AuGa", "space_group": "Amm2", "property": "relaxed structure and formation energy", "method": {"name": "r²SCAN", "program": "dft", "known_error": "On alloys and other crystals with few anions or none in our tests, it missed measured formation enthalpies by 0.05 eV per atom and volumes by 1.5% on average. Its competing phases and elements may have used any of our builds. Put on one zero, their energies agreed within 0.13 meV per atom in nine of ten, but about one magnetic run in fifty ended in another state."}, "notes": ["A learned potential took the relaxation's first steps, and DFT finished it. No distortion of lower symmetry was looked for, except any that an order of spins or orbitals brings, so the crystal may be unstable against one.", "The values with spin–orbit coupling rest on a further run, with no atom moved. All the others leave it out.", "The hull is built from a list of measured and predicted phases of these elements, in the same method. Most of those were relaxed by a learned potential and then loosely by DFT, which in a few left the potential's cell as it was.", "In our tests the cohesive energies of 22 transition metals missed by 0.4 eV per atom on average, and a compound carries its elements' errors in proportion.", "The states at the Fermi level are averaged over about 0.1 eV.", "A label such as Cu1 counts that element's sites, in the structure's order.", "The formation energy is relative to fcc Cu, fcc Au and α-Ga.", "Our list of phases has no other structure of this formula, so none was compared."], "structure": {"cell": {"a": 8.414, "b": 5.156, "c": 8.907}, "sites": [["Cu", "2a", 0, 0, 0], ["Cu", "2a", 0, 0, 0.4989], ["Cu", "4c", 0.2408, 0, 0.6638], ["Cu", "4c", 0.2468, 0, 0.1652], ["Cu", "4d", 0, 0.2481, 0.2487], ["Cu", "4e", 0.5, 0.2497, 0.5829], ["Cu", "8f", 0.2408, 0.247, 0.4179], ["Au", "2b", 0.5, 0, 0.8332], ["Ga", "2b", 0.5, 0, 0.3329]], "relaxed_in": "r²SCAN", "before_relaxation": {"source": "a calculated one from the Alexandria database", "space_group": "Amm2", "cell": {"a": 8.496, "b": 5.231, "c": 9.056}, "sites": [["Cu", "2a", 0, 0, 0], ["Cu", "2a", 0, 0, 0.4987], ["Cu", "4c", 0.2409, 0, 0.6635], ["Cu", "4c", 0.2467, 0, 0.1651], ["Cu", "4d", 0, 0.2481, 0.2487], ["Cu", "4e", 0.5, 0.2498, 0.5825], ["Cu", "8f", 0.2409, 0.2469, 0.418], ["Au", "2b", 0.5, 0, 0.8327], ["Ga", "2b", 0.5, 0, 0.3325]]}}, "values": {"formation_energy_eV_per_atom": -0.013, "energy_above_hull_meV_per_atom": 25, "cohesive_energy_eV_per_atom": 3.81, "band_gap_eV": 0.0, "states_at_fermi_level_per_eV_per_atom": 0.3, "unenhanced_sommerfeld_coefficient_mJ_per_K2_per_mol_of_atoms": 0.71, "density_g_per_cm3": 9.94, "volume_Å3_per_atom": 12.08, "magnetic_order": "none", "formation_energy_with_spin_orbit_eV_per_atom": -0.017, "band_gap_with_spin_orbit_eV": 0.0, "states_at_fermi_level_with_spin_orbit_per_eV_per_atom": 0.3, "dimensions_of_bonding": 3, "is_polar": true, "nearest_neighbours_Å": {"Cu–Cu": 2.5, "Cu–Au": 2.57, "Cu–Ga": 2.57}, "neighbours": {"Cu1, Cu2 and Cu5": "12 Cu at 2.50 to 2.60 Å [anticuboctahedron]", "Cu3": "11 Cu at 2.50 to 2.63 Å and 1 Au at 2.65 Å [cuboctahedron]", "Cu4": "11 Cu at 2.55 to 2.60 Å and 1 Ga at 2.60 Å [cuboctahedron]", "Cu6": "2 Au at 2.57 Å, 2 Ga at 2.57 Å and 8 Cu at 2.57 to 2.63 Å [anticuboctahedron]", "Cu7": "10 Cu at 2.50 to 2.63 Å, 1 Ga at 2.64 Å and 1 Au at 2.65 Å [cuboctahedron]", "Au": "10 Cu (4 at 2.57 and 6 at 2.65 Å) and 2 Ga at 2.58 Å [anticuboctahedron]", "Ga": "10 Cu (4 at 2.57, 2 at 2.60 and 4 at 2.64 Å) and 2 Au at 2.58 Å [anticuboctahedron]"}, "lowest_mixture_of_other_formulas": [{"formula": "Cu5Ga", "space_group": "P-62m", "share_of_atoms": 0.375, "formation_energy_eV_per_atom": -0.075, "structure_is_by_analogy": true}, {"formula": "Cu", "share_of_atoms": 0.375}, {"formula": "Cu3Au", "space_group": "Pm-3m", "share_of_atoms": 0.25, "formation_energy_eV_per_atom": -0.041, "structure_is_from": "the Materials Project"}], "energy_above_that_mixture_meV_per_atom": 25}, "notes_on_the_results": {"notes": ["The relaxed crystal is itself among the listed phases, one from Alexandria.", "No lower state came from starting with parallel spins."]}, "run_times": {"relaxation_and_ground_state": ["The learned potential PET-MAD, first guess at the structure, which DFT may not use (16 atoms): 10 s on 4 vCPUs (AMD EPYC).", "r²SCAN single point, 2 runs (16 atoms): 41 s (180 k-points, light settings) and 46 s (48 k-points, spin-polarised) on 4 vCPUs (Intel Xeon).", "r²SCAN single point, 3 runs (16 atoms): from 21 s (180 k-points, spin-polarised, light settings) to 31 s (1,080 k-points) on 16 vCPUs, summing to 74 s.", "r²SCAN relaxation, 2 runs (16 atoms): 30 s (180 k-points, 4 steps) and 54 s (1,080 k-points, 5 steps) on 16 vCPUs.", "r²SCAN single point with band energies (16 atoms, 256 k-points, bands at 193 k-points): 25 s on 16 vCPUs (AMD EPYC).", "r²SCAN single point with density of states (16 atoms, 108 k-points, 864-point k-mesh for the density of states): 18 s on 16 vCPUs (AMD EPYC).", "r²SCAN+SOC single point with density of states (16 atoms, 108 k-points, 864-point k-mesh for the density of states): 76 s on 16 vCPUs (AMD EPYC).", "Together these used 80 vCPU-minutes."]}}